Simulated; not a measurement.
{"material": "amorphous SiO₂/largely crystalline HfO₂ with an oxide layer of 75% P and 25% Ga", "family": "dipole layers between amorphous silica and largely crystalline hafnia", "design": {"dopant": "P", "codopant": "Ga", "share": 25}, "added_cations_1e14_per_cm2": {"Ga": 1.81, "P": 5.44}, "method": "Learned potentials made this structure. NEP89 quenched the two films, and PET-MAD relaxed them, and then, with every mass set to 25 u, melted the middle of the stack at 5000 K, held it at 3200 K for 4.5 ps, cooled it to 1400 K in 9 ps and then to 100 K, and relaxed it. r²SCAN at 500 eV (PAW, Γ point, dipole correction) then relaxed it for up to 12 steps, towards 0.12 eV/Å. Atoms tagged 0 stayed where the potentials put them, and those tagged 2 moved as one body. The undoped stacks' and crystalline oxides' values were calculated beforehand in the DFT code, with the same PAW files. A threshold shift is the vacuum step of a blank, which is the same stack with a layer of HfO₂, less this stack's. In trials with P alone, no chain of bonds joined the silica to the hafnia in 3 of 16 cells. The shift of such a cell is that of two separate faces with the oxide between them, and not of a bonded gate stack.", "check_against_measurements": "This method missed its check: for six elements, differences between mean shifts were 0.32 V off, where 0.25 was allowed and predicting no change gives 0.44. That supports a large change's direction, and not its size. The other quantities are unchecked. No measured shift was compared for Ga. No measured shift was compared for P.", "limits": "There is no silicon channel, gate metal or fixed charge, and the layer was put at the interface by hand. The potentials have no explicit long-range electrostatics. PET-MAD's energies favour large dipoles more than r²SCAN's do, so it probably exaggerates differences between layers. The slab's free faces can set its gap. The melt's height is fixed by an assumed volume for each oxide, which the added thickness mostly repeats.", "note": "This is one small glass. Its step scatters from glass to glass by 0.6 to 1.2 V, depending on the layer, so only the mean of many is a prediction. A state's shares are as the DFT code divides it among the atoms, and another division would give other shares.", "zero_of_the_shifts": "The blank only adds HfO₂ to HfO₂, which should shift nothing, yet its vacuum step lies 0.26 ± 0.05 V from that of the stack with no layer, for an unknown cause. So the zero of these shifts is unsure by about that much, and those from the blank were mostly more negative than the measured ones.", "threshold_shift_of_all_cells_V": {"mean": -0.287, "standard_error": 0.1, "cells": 124, "mean_from_the_stack_with_no_layer": -0.021}, "r2SCAN": {"vacuum_step_hafnia_less_silica_eV": -1.008, "slab_gap_eV": 4.47, "highest_filled_state_shares": {"Si": 0.0, "O": 0.95, "Hf": 0.04, "P": 0.0, "Ga": 0.0}, "lowest_empty_state_shares": {"Si": 0.0, "O": 0.4, "Hf": 0.58, "P": 0.0, "Ga": 0.01}, "threshold_shift_V": -1.075, "largest_force_left_eV_per_angstrom": 0.137, "dopants": {"Ga": {"effective_coordination_number": 4.6, "oxygen_bond_angstrom": 1.934, "share_of_its_oxygens_on_Si": 0.0, "share_of_its_oxygens_on_Hf": 0.88}, "P": {"effective_coordination_number": 3.89, "oxygen_bond_angstrom": 1.535, "share_of_its_oxygens_on_Si": 0.3, "share_of_its_oxygens_on_Hf": 0.57}}, "Si_O_Si_bridges": 43, "oxygens_on_one_Si": 10, "O_O_bonds": 0}, "structure_from_the_learned_potentials": {"cell_angstrom": [10.5, 10.5, 30.0], "elements": "Si Si Si O O Si O Si O O O O O Si O Si O Si O O O Si O O Si O O O O O Si Si Si O Si Si O Si O O O O Si O Si O O O O O Si Si O O O Si Si O O O Si O O Si O O O O O O O O Hf O O O Hf O O O O O O O O O O O Hf Hf O O O O Hf O Hf Hf Hf Hf Hf O O O O Hf O Hf O Hf Hf O O O O Hf O O Hf O Hf Hf Hf O O Hf Hf O Hf Hf O O O O Hf O O O O O O O O O P O P O O O O O Ga O P O O Ga O O P O O O O O P P O O", "tags": "10000010011110101010001000001111110011000001101000111111111011110110100012221221221222211111122111212121121212221121112221122111221221211122122111111111111111111111111111", "positions_angstrom": [[4.79, 5.332, 12.444], [4.351, 6.326, 9.027], [2.448, 8.462, 8.179], [2.838, 4.144, 6.338], [7.627, 9.33, 5.481], [5.653, 1.527, 7.928], [5.231, 0.644, 9.222], [7.677, 0.293, 6.175], [6.146, 0.677, 6.609], [0.708, 4.597, 13.062], [7.319, 7.383, 12.662], [3.053, 5.888, 10.078], [4.549, 6.893, 12.48], [7.079, 5.138, 6.281], [7.764, 9.819, 11.868], [1.261, 4.443, 6.588], [3.317, 4.688, 12.377], [0.442, 7.311, 6.529], [4.383, 8.842, 10.641], [1.574, 8.473, 6.795], [0.241, 3.421, 5.787], [9.214, 2.897, 6.104], [8.645, 5.188, 12.527], [8.537, 1.519, 5.444], [8.112, 7.9, 6.111], [5.745, 7.101, 8.869], [7.882, 7.853, 7.732], [10.353, 6.924, 7.98], [1.514, 3.858, 10.66], [7.28, 9.269, 14.622], [0.065, 7.607, 9.504], [9.132, 10.127, 11.0], [7.523, 6.068, 11.716], [0.446, 6.204, 10.258], [7.291, 6.694, 8.721], [4.309, 4.074, 7.017], [5.424, 9.256, 12.932], [7.0, 8.942, 13.003], [3.362, 9.729, 8.526], [4.557, 2.524, 7.329], [8.149, 4.062, 5.719], [8.451, 0.153, 7.593], [8.473, 1.536, 8.461], [9.575, 8.709, 10.246], [4.069, 10.25, 9.874], [7.405, 5.312, 7.873], [1.419, 8.478, 9.419], [3.285, 7.091, 8.093], [7.002, 2.208, 8.531], [9.685, 7.836, 5.676], [4.219, 8.428, 12.213], [9.771, 4.977, 13.69], [7.975, 6.496, 10.187], [5.44, 4.557, 13.72], [1.04, 0.164, 14.618], [10.142, 10.351, 13.874], [3.47, 1.444, 12.412], [8.959, 0.885, 9.945], [10.154, 0.036, 12.247], [4.376, 4.826, 8.452], [1.909, 3.936, 12.218], [6.101, 5.274, 11.42], [2.183, 2.421, 12.768], [1.564, 5.135, 9.66], [0.984, 4.418, 8.208], [3.335, 0.704, 10.984], [2.797, 8.739, 12.85], [9.368, 2.627, 7.701], [9.828, 8.743, 14.16], [7.318, 6.586, 5.546], [1.026, 5.926, 5.951], [5.529, 4.662, 6.091], [1.077, 9.975, 20.386], [3.865, 6.35, 22.733], [6.352, 1.104, 24.492], [3.865, 9.849, 22.735], [6.275, 2.828, 20.34], [6.394, 6.35, 22.535], [1.147, 6.346, 22.556], [5.252, 4.565, 20.946], [6.351, 4.601, 24.49], [3.552, 1.096, 24.553], [5.558, 1.042, 20.951], [8.792, 8.098, 24.556], [1.106, 4.596, 24.513], [6.352, 8.106, 24.485], [9.121, 2.843, 22.741], [9.345, 2.107, 16.69], [8.907, 1.001, 18.469], [2.715, 9.3, 14.761], [7.057, 1.723, 18.673], [0.05, 4.758, 20.805], [2.119, 1.125, 20.094], [6.394, 9.857, 22.532], [2.404, 6.347, 24.136], [5.4, 8.046, 20.603], [1.216, 6.573, 20.38], [6.609, 6.069, 20.522], [10.239, 1.095, 23.036], [9.341, 4.865, 18.965], [7.645, 9.848, 24.12], [3.408, 0.107, 16.208], [1.148, 9.848, 22.555], [0.053, 6.576, 18.775], [1.825, 3.756, 19.071], [2.403, 2.845, 24.136], [10.367, 9.912, 18.713], [10.236, 4.594, 23.038], [2.396, 8.409, 20.112], [7.644, 6.348, 24.123], [2.403, 9.847, 24.136], [9.121, 9.846, 22.739], [10.466, 8.145, 20.91], [10.208, 0.987, 20.957], [6.396, 2.846, 22.533], [2.714, 1.805, 15.382], [5.035, 10.257, 18.684], [8.3, 6.75, 19.778], [7.644, 2.844, 24.122], [3.552, 8.097, 24.552], [4.983, 4.599, 23.017], [0.877, 2.649, 20.41], [3.484, 4.272, 18.339], [1.149, 2.841, 22.554], [3.867, 2.848, 22.737], [9.072, 8.254, 18.589], [5.118, 1.256, 17.54], [4.104, 7.864, 17.612], [4.982, 8.101, 23.014], [4.984, 1.099, 23.016], [8.451, 10.118, 16.821], [1.108, 8.098, 24.513], [8.79, 4.594, 24.554], [4.951, 2.993, 18.85], [10.237, 8.097, 23.038], [7.693, 4.324, 20.146], [4.513, 2.672, 14.907], [7.918, 9.766, 19.529], [1.108, 1.099, 24.513], [8.794, 1.094, 24.555], [3.396, 2.506, 17.122], [9.122, 6.347, 22.744], [3.551, 4.599, 24.551], [3.084, 5.996, 19.593], [4.21, 6.88, 16.454], [8.825, 0.614, 14.553], [5.527, 2.964, 13.784], [1.009, 2.872, 15.649], [10.216, 4.432, 17.115], [9.979, 6.361, 14.536], [3.454, 0.553, 13.741], [5.75, 6.395, 16.248], [3.938, 7.678, 19.442], [9.389, 3.842, 14.808], [10.314, 7.701, 15.239], [6.905, 2.509, 13.886], [1.307, 7.921, 15.375], [6.16, 9.924, 20.169], [9.713, 2.763, 19.194], [5.721, 5.981, 18.651], [7.728, 10.489, 15.524], [6.492, 0.776, 15.941], [9.614, 7.778, 16.553], [4.822, 2.392, 12.441], [3.909, 7.636, 15.188], [3.452, 5.58, 16.707], [6.717, 6.386, 17.505], [10.11, 3.294, 16.121], [7.207, 7.805, 17.669], [7.804, 5.345, 17.421]]}, "structure_after_r2SCAN": {"cell_angstrom": [10.5, 10.5, 30.0], "elements": "Si Si Si O O Si O Si O O O O O Si O Si O Si O O O Si O O Si O O O O O Si Si Si O Si Si O Si O O O O Si O Si O O O O O Si Si O O O Si Si O O O Si O O Si O O O O O O O O Hf O O O Hf O O O O O O O O O O O Hf Hf O O O O Hf O Hf Hf Hf Hf Hf O O O O Hf O Hf O Hf Hf O O O O Hf O O Hf O Hf Hf Hf O O Hf Hf O Hf Hf O O O O Hf O O O O O O O O O P O P O O O O O Ga O P O O Ga O O P O O O O O P P O O", "tags": "10000010011110101010001000001111110011000001101000111111111011110110100012221221221222211111122111212121121212221121112221122111221221211122122111111111111111111111111111", "positions_angstrom": [[4.934, 5.182, 12.306], [4.351, 6.326, 9.027], [2.448, 8.462, 8.179], [2.838, 4.144, 6.338], [7.627, 9.33, 5.481], [5.653, 1.527, 7.928], [5.277, 0.618, 9.198], [7.677, 0.293, 6.175], [6.146, 0.677, 6.609], [0.882, 4.533, 12.973], [7.418, 7.201, 12.612], [3.026, 5.881, 10.051], [4.691, 6.737, 12.093], [7.079, 5.138, 6.281], [7.826, 9.695, 11.822], [1.261, 4.443, 6.588], [3.47, 4.542, 12.213], [0.442, 7.311, 6.529], [4.524, 8.824, 10.551], [1.574, 8.473, 6.795], [0.241, 3.421, 5.787], [9.214, 2.897, 6.104], [8.816, 5.045, 12.298], [8.537, 1.519, 5.444], [8.112, 7.9, 6.111], [5.745, 7.101, 8.869], [7.882, 7.853, 7.732], [10.353, 6.924, 7.98], [1.58, 3.77, 10.588], [7.417, 9.067, 14.532], [0.086, 7.567, 9.502], [9.161, 10.087, 10.941], [7.639, 5.927, 11.621], [0.443, 6.161, 10.258], [7.291, 6.694, 8.721], [4.309, 4.074, 7.017], [5.51, 9.047, 12.897], [7.096, 8.762, 12.932], [3.362, 9.729, 8.526], [4.557, 2.524, 7.329], [8.149, 4.062, 5.719], [8.451, 0.153, 7.593], [8.473, 1.536, 8.461], [9.588, 8.686, 10.173], [4.127, 10.215, 9.835], [7.405, 5.312, 7.873], [1.444, 8.436, 9.432], [3.285, 7.091, 8.093], [7.002, 2.208, 8.531], [9.685, 7.836, 5.676], [4.331, 8.286, 12.072], [9.895, 4.86, 13.487], [8.034, 6.487, 10.135], [5.499, 4.442, 13.646], [1.17, -0.035, 14.478], [10.255, 10.226, 13.728], [3.592, 1.343, 12.354], [8.951, 0.874, 9.932], [10.243, -0.004, 12.121], [4.376, 4.826, 8.452], [2.042, 3.827, 12.126], [6.274, 5.05, 11.341], [2.322, 2.33, 12.727], [1.571, 5.104, 9.656], [0.984, 4.418, 8.208], [3.374, 0.658, 10.921], [2.889, 8.612, 12.661], [9.368, 2.627, 7.701], [9.965, 8.606, 13.914], [7.318, 6.586, 5.546], [1.026, 5.926, 5.951], [5.529, 4.662, 6.091], [1.333, 9.792, 19.871], [4.034, 6.157, 22.172], [6.521, 0.911, 23.931], [4.034, 9.656, 22.174], [6.488, 2.61, 19.829], [6.564, 6.157, 21.974], [1.317, 6.153, 21.995], [5.308, 4.365, 20.281], [6.52, 4.408, 23.928], [3.722, 0.903, 23.992], [5.613, 0.854, 20.423], [8.961, 7.905, 23.994], [1.276, 4.404, 23.951], [6.521, 7.914, 23.924], [9.291, 2.65, 22.18], [9.371, 2.011, 16.414], [9.284, 0.828, 18.262], [2.86, 9.106, 14.578], [7.476, 1.407, 18.601], [0.184, 4.592, 20.341], [2.362, 0.964, 19.512], [6.563, 9.664, 21.97], [2.573, 6.154, 23.575], [5.66, 7.86, 20.133], [1.609, 6.314, 19.814], [6.735, 5.899, 19.958], [10.408, 0.902, 22.474], [9.548, 4.712, 18.565], [7.814, 9.655, 23.559], [3.525, -0.036, 16.071], [1.318, 9.655, 21.994], [0.343, 6.342, 18.321], [2.389, 4.004, 19.206], [2.573, 2.653, 23.574], [10.662, 9.698, 18.229], [10.406, 4.402, 22.477], [2.65, 8.308, 19.625], [7.814, 6.155, 23.561], [2.573, 9.654, 23.575], [9.29, 9.653, 22.178], [10.682, 7.944, 20.32], [10.392, 0.818, 20.362], [6.566, 2.653, 21.972], [2.747, 1.707, 15.234], [5.169, 9.826, 18.374], [8.518, 6.488, 19.391], [7.814, 2.651, 23.561], [3.721, 7.904, 23.991], [5.152, 4.407, 22.455], [1.233, 2.537, 19.901], [3.982, 4.281, 18.114], [1.318, 2.648, 21.992], [4.036, 2.656, 22.176], [9.336, 8.065, 18.354], [5.028, 0.895, 17.189], [4.299, 7.774, 16.953], [5.151, 7.908, 22.453], [5.154, 0.906, 22.454], [8.61, 9.99, 16.646], [1.277, 7.906, 23.952], [8.96, 4.401, 23.992], [5.328, 2.718, 18.181], [10.407, 7.904, 22.477], [7.843, 4.131, 19.656], [4.634, 2.509, 14.863], [8.217, 9.505, 19.292], [1.278, 0.906, 23.952], [8.964, 0.901, 23.993], [3.257, 2.391, 16.987], [9.291, 6.154, 22.182], [3.72, 4.406, 23.99], [3.521, 6.143, 18.988], [4.46, 6.663, 15.925], [8.904, 0.452, 14.37], [5.635, 2.851, 13.736], [0.99, 2.625, 15.211], [10.47, 4.284, 16.729], [10.053, 6.246, 14.312], [3.585, 0.4, 13.639], [6.04, 6.359, 15.706], [4.264, 7.952, 18.812], [9.412, 3.71, 14.527], [10.441, 7.567, 14.996], [7.019, 2.424, 13.83], [1.444, 7.744, 15.128], [6.464, 9.74, 19.853], [10.134, 2.666, 18.716], [5.93, 5.691, 18.05], [7.85, 10.321, 15.387], [6.569, 0.558, 15.779], [9.744, 7.677, 16.296], [4.952, 2.268, 12.385], [4.005, 7.288, 14.631], [3.83, 5.327, 16.298], [6.97, 6.244, 16.994], [10.169, 3.136, 15.794], [7.374, 7.638, 17.391], [8.08, 5.243, 16.876]]}, "run_times": ["melt and quench of 2 cells with the learned potential PET-MAD, 64 runs (170 atoms): 2,056 to 5,456 s each on 4 vCPUs (AMD EPYC, Intel Xeon).", "r²SCAN relaxation, 127 runs (170 atoms): 117 to 1,226 s each on 16 vCPUs (AMD EPYC, Intel Xeon).", "HSE06 single point, 4 runs (170 atoms): 515 to 1,251 s each on 16 vCPUs (AMD EPYC, Intel Xeon)."]}